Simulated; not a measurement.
{"formula": "Ga2SiS", "space_group": "I-42d", "property": "point defect", "of": {"defect": "N on Si's site"}, "method": {"name": "HSE06 supercell at one k-point, with the atoms held where r²SCAN left them after a search in PBEsol, and corrected for its size", "program": "VASP 6.6.1, with our DFT code for the band gap and the permittivities, and pydefect 0.10.1 for the correction"}, "notes": ["Charges from +1 to −1 were calculated, in a supercell of 48 atoms whose images lie 10.4 Å apart. There, at one mean-value k-point, away from Γ, VASP relaxed nine defect structures with PBEsol, and then, with r²SCAN, the best at each charge that the defect held. A relaxation stops, often at its first step in the second functional, once it is predicted to gain under 4 meV more in the first or 8 meV in the second, and that gain is counted. One that runs out of steps may have up to 50 meV left. The size correction (after Kumagai and Oba) uses a static permittivity of 13.5 to 14.8 by axis.", "Only the nearest neighbours are listed, so longer bonds may be left out.", "The remaining notes are on the crystal's structure and ground state.", "The gap in r²SCAN is typically 20 to 30% too narrow, by our tests."], "values": {"host_band_gap_eV": 2.12, "stable_charges": [1, -1], "transition_levels": [{"charges": "+1/-1", "above_valence_band_eV": 1.47, "below_conduction_band_eV": 0.65}]}, "structure": {"cell": {"a": 5.536, "c": 11.236}, "sites": [["Ga", "8d", 0.2392, 0.25, 0.125], ["Si", "4a", 0, 0, 0], ["S", "4b", 0, 0, 0.5]], "relaxed_in": "r²SCAN", "starting_structure": "a calculated one from the Alexandria database"}, "ground_state": {"method": "r²SCAN", "program": "our DFT code", "energy_above_hull_meV_per_atom": 51, "magnetic_order": "none"}, "notes_on_the_results": {"notes": ["VASP then ran HSE06 on four of the defect's structures and on the perfect cell, with the atoms held. Those are the states that were stable in r²SCAN or might become so, and the hybrid hasn't tested any other charge. The valence-band top is the perfect cell's highest level, moved by r²SCAN's step from its k-point to the true top, and the gap of 2.1 eV is HSE06's by our DFT code.", "As the Fermi level rises through the gap, the defect's charge goes from +1 to −1. (+1/−1) lies 1.47 eV above the valence-band top and 0.65 eV below the conduction-band bottom. It takes more than one electron at once (negative U), and there the charge 0 lies 0.25 eV higher.", "Counting from the valence-band top, the study from r²SCAN's energies, in the same gap, has (+1/−1) at 1.40 eV.", "At a charge of +1, it has 4 Ga at 2.06 Å, where Si had 4 Ga at 2.38 Å. At a charge of −1, it has 4 Ga at 1.92 to 2.23 Å, where Si had 4 Ga at 2.38 Å, and lies 0.3 Å off the site, and one Ga atom has moved 1.1 Å off its site."], "on_the_method": {"known_error": "Twenty donors' levels were 0.13 eV from measured ones on average, but the eight deeper than 0.1 eV were 0.3 off and the worst 1.2."}}, "run_times": {"this_property": ["Our DFT code, r²SCAN single point (8 atoms, 75 k-points): 6 s on 4 vCPUs (AMD EPYC).", "Our DFT code, HSE06 single point with band energies (8 atoms, 75 k-points, bands at 2 k-points): 42 s on 16 vCPUs (AMD EPYC).", "Our DFT code, r²SCAN single point with band energies (8 atoms, 147 k-points, bands at 4 k-points): 6 s on 4 vCPUs (Intel Xeon 6975P-C).", "Our DFT code, r²SCAN DFPT Γ-point phonons, permittivity and Born charges with their ground state (8 atoms, 5×5×5 k-mesh, 9×9×9 k-mesh for the density and further k-points of its own for the field's response): 46 s on 16 vCPUs (AMD EPYC).", "pydefect, finite-size charge corrections, 13 runs: 2 to 3 s each on 4 vCPUs, summing to 30 s.", "Its runs, timed or not, include those on the perfect crystal, and the semilocal search for the defect's structures."]}}